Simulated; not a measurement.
{"formula": "SrMgRuGa2", "space_group": "P4/mmm", "property": "orbital make-up of the electronic states", "method": {"name": "r²SCAN, with Löwdin's projections of the states", "program": "our DFT code", "known_error": "In our tests on 61 crystals, our DFT code and VASP agreed within 0.05 eV on a centre and 1 point on a share nine times in ten, but another choice of orbitals often changes a share by 10 to 60% of itself, and typically moves a centre by 0.1 eV, or by 0.3 for an early metal's d and 0.7 for a metal's p."}, "notes": ["Our DFT code projects the states on free atoms' orbitals, made orthogonal by Löwdin's method, and our own script averages over energy, so counts and shares are approximate.", "A shell's centre is the mean energy of the middle 80% of its filled states, over all its element's atoms, and its marks are the means around their 10% and 90% points. Its count includes its share of the bonds, so a formally empty shell has one too.", "Energies are from the Fermi level, and states are counted down to −12 eV, or −17 for Ga 4s and Ga 4p. A shell may have gaps between its marks, so its centre is a mean and needn't be a level. Weight in a distant band can pull a mark far out, and the centre too.", "Densities of states are of both spins, and are converged to about 5%, except beside narrow peaks and in dips. Those at the Fermi level are averaged over about 0.1 eV, so beside a steep edge they take in its tail.", "The rest of the states lies in shells that aren't named, such as most elements' outer s, or in no orbital, as between the atoms. Most metals' empty p shells aren't projected on, so their neighbours' counts and shares take in part of that weight.", "The empty d shell of Sr is projected on for the shares, and not for the counts.", "The d shell of Sr is wide enough to take in part of the neighbours' states, so its weight at the Fermi level can be too high."], "structure": {"cell": {"a": 4.812, "c": 4.931}, "sites": [["Sr", "1a", 0, 0, 0], ["Mg", "1c", 0.5, 0.5, 0], ["Ru", "1d", 0.5, 0.5, 0.5], ["Ga", "2e", 0, 0.5, 0.5]], "relaxed_in": "r²SCAN", "starting_structure": "a calculated one from the Alexandria database"}, "values": {"filled_shells": {"Ru 4d": {"electrons_per_atom": 7.8, "centre_eV": -2.66, "lower_mark_eV": -4.1, "upper_mark_eV": -1.6}, "Ga 4s": {"electrons_per_atom": 1.4, "centre_eV": -6.48, "lower_mark_eV": -8.0, "upper_mark_eV": -4.1}, "Ga 4p": {"electrons_per_atom": 2.4, "centre_eV": -2.59, "lower_mark_eV": -5.1, "upper_mark_eV": -0.8}}, "states_at_the_fermi_level_per_eV_per_atom": 0.28, "mean_states_per_eV_per_atom_in_ranges_from_the_fermi_level": {"−1.5 to 0 eV": 0.3, "−0.3 to 0 eV": 0.2, "0 to 0.3 eV": 0.5, "0 to 1.5 eV": 0.5}, "shares_at_the_fermi_level_percent": {"Sr 4d": 41, "Ga 4p": 32, "Ru 4d": 19, "Ga 4s": 1, "the rest": 7}, "states_at_the_fermi_level_per_eV_per_atom_of_its_element": {"Sr 4d": 0.56, "Ru 4d": 0.26, "Ga 4s": 0.007, "Ga 4p": 0.22}}, "ground_state": {"method": "r²SCAN", "program": "our DFT code", "energy_above_hull_meV_per_atom": 30, "magnetic_order": "none"}, "notes_on_the_results": {"notes": ["Within 1.5 eV of the Fermi level the density of states, per eV and atom and averaged over about 0.1 eV, is highest (0.71) at +0.30 eV. It stays above half of that from +0.08 to +0.68 eV. Within 1.5 eV of the Fermi level it is lowest (0.18) at −0.25 eV."]}, "run_times": {"this_property": ["Our DFT code, r²SCAN single point with density of states, 2 runs (5 atoms, 448 k-points, 2,548-point k-mesh for the density of states): 25 to 28 s each on 4 vCPUs (AMD EPYC).", "Of these, the runs added for the analysis of the shells (methods run: r²SCAN) used 1.7 vCPU-minutes.", "Of these, the runs added for the analysis of the Fermi level (methods run: r²SCAN) used 1.9 vCPU-minutes.", "A calculation may also rest on runs that weren't added for it."]}}